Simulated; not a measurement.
{"title": "SiH₄(g) + Cl* → SiH₃* + HCl(g), at a surface Ge atom next to Si on Cl-covered Si(001)-2×1", "sort": "exchange with a surface group", "process": "epitaxy on Si from the vapour, or its doping, pretreatment or contamination", "equation": "SiH₄(g) + Cl* → SiH₃* + HCl(g)", "surface": "Cl-covered Si(001)-2×1: rows of dimers, eight to a cell. Each dangling bond bears Cl. The site is the two atoms of one dimer (Ge and Si), which each bear Cl. The step takes place at the first of those two atoms. In the equation, * marks a group on the surface.", "molecules": ["silane"], "series": [{"series": "exchange with a surface group, as the reaction changes (crystal: Si; face: (001)-2×1; cover of the other sites: Cl; at a surface Ge atom next to Si)", "what_changes": "the reaction", "here": "SiH₄(g) + Cl* → SiH₃* + HCl(g)"}, {"series": "exchange with a surface group, as the site's atoms change (reaction: SiH₄(g) + Cl* → SiH₃* + HCl(g); crystal: Si; face: (001)-2×1; cover of the other sites: Cl)", "what_changes": "the site's atoms", "here": "at a surface Ge atom next to Si"}], "method": {"slab": "The slab has 7 atomic layers, and was built at the bulk's r²SCAN+rVV10 lattice constants. Its lowest two layers are held, as is the underside's ending of H. The top's reconstruction and cover were chosen, and weren't tested against others. For this record DFT relaxed all but the 64 held atoms of the slab's 160 (GeSi₁₁₁H₃₂Cl₁₆), in a periodic cell of 15.37 by 15.37 Å at 90° (2.36 nm²) that is 27.5 Å high.", "dft": "Plane-wave PAW DFT in our DFT code, with a cutoff of 510 eV (around which the plane waves fade out), the single k-point (0.25, 0.25), Gaussian smearing of 0.02 eV and a dipole correction. Each gas is one molecule in a box, at the same cutoff. Structures were converged on r²SCAN+rVV10's own forces, to 0.03 eV/Å unless a doubt says otherwise, by our optimiser, in which a learned potential only chooses the next point. Each energy is then a single point with a search for lower electronic states, magnetic ones included. The values in HSE06-D3(BJ), rev-vdW-DF2, RPBE and ωB97M-V are such single points on r²SCAN+rVV10's structures, and not those methods' own minima or saddles. RPBE has no dispersion term, so can put a state that dispersion binds, as it does a large adsorbed molecule, far too high.", "search": "Paths were searched with the potential PET-MAD (PET-MAD-S 1.6, learned from r²SCAN without spin), with D3(BJ) added. From 1 choice of reacting atoms it relaxed 98 poses with the bonds half made, tried to climb from 4 of them to saddles, and drove the bonds from 10 other starts, and found 13 paths, repeats included. 2 of the lowest paths were then tried in DFT. The record gives one that runs downhill from the gas if there is one, and otherwise the lowest, preferring those without side reactions. Each saddle has a negative curvature in DFT, and was followed down on both sides. A lower path, or another reaction altogether, may exist. Any barrier between the gas and the path's start wasn't searched for in DFT.", "zero_point_terms": "They are harmonic, from the vibrations of 10 atoms at and around the reacting bonds, with all the others held. Each is for r²SCAN+rVV10's own states, and needn't suit a method whose value is between others.", "warnings": "The optimiser's points go through the program's interface for dynamics, which can warn of a trajectory's energy whenever the search jumps to an unrelated structure. A real change of electronic state at a given structure shows against its single point, and is then listed as a doubt."}, "known_errors": ["This sort of step hasn't been checked against measurements. Where 17 of our saddles' energies from the gas were set against experiments, mostly for small molecules on silicon and metals, r²SCAN+rVV10 was off by 0.38 eV on average (70% of their mean size), and too low in 16. On the same structures the error was 0.30 eV (55%) in rev-vdW-DF2, 0.28 eV (51%) in RPBE.", "In 94 random steps of this kind, a second search with two to four times the tries found a path more than 0.1 eV lower, or one with no barrier, in 6, where barriers averaged 1.0 eV. Six slower ones hadn't ended, and neither search can find a mechanism that wasn't among its routes.", "On our structures, mostly of non-metals, VASP's single points repeated 133 of r²SCAN+rVV10's barriers to 0.008 eV on average (1% of their mean size), and 159 reaction energies to 0.012 eV (1%). A finer k-mesh moved such values by under 0.01 eV on average (under 1%), and by 0.17 eV at most.", "Energies are electronic ones, extrapolated to no smearing, with no zero-point, thermal or entropy terms and no spin–orbit coupling. They hold for this slab and coverage, and the slab's size wasn't varied for this case."], "doubts": ["Some of these results are doubtful; see the notes after them."], "reacting_bonds": {"site_and_mechanism": "the two bonds swap partners", "bonds_to_form": ["Si161–Ge11", "H162–Cl159"], "bonds_to_break": ["Si161–H162", "Ge11–Cl159"]}, "outcome": "One saddle was found on the path.", "values": [{"quantity": "barrier, for a later part of the step", "definition": "The energy of the saddle less that of the adsorbed complex. The path itself starts 1.00 eV above the latter, and no barrier between those two was calculated.", "eV": {"r²SCAN+rVV10": 1.59, "HSE06-D3(BJ)": 1.57, "rev-vdW-DF2": 1.49, "RPBE": 2.25, "ωB97M-V": 1.71}, "agreement": "The slab's 4 methods with dispersion span 0.22 eV, or 14% of r²SCAN+rVV10's value.", "zero_point_term_to_add_eV": {"r²SCAN+rVV10": -0.05}}, {"quantity": "saddle's energy from the gas, for a later part of the step", "definition": "The energy of the saddle less that of the reactants apart. It's negative where the saddle lies below the gas's level.", "eV": {"r²SCAN+rVV10": 1.46, "HSE06-D3(BJ)": 1.4, "rev-vdW-DF2": 1.36, "RPBE": 2.33, "ωB97M-V": 1.55}, "agreement": "The slab's 4 methods with dispersion agree on the sign, and span 0.19 eV, or 13% of r²SCAN+rVV10's value. RPBE, without dispersion, has the same sign as r²SCAN+rVV10.", "zero_point_term_to_add_eV": {"r²SCAN+rVV10": -0.02}}, {"quantity": "reverse barrier, for a part of the step", "definition": "The energy of the saddle less that of the path's end.", "eV": {"r²SCAN+rVV10": 1.13, "HSE06-D3(BJ)": 1.19, "rev-vdW-DF2": 1.0, "RPBE": 1.1, "ωB97M-V": 1.31}, "agreement": "The slab's 4 methods with dispersion span 0.31 eV, or 27% of r²SCAN+rVV10's value.", "zero_point_term_to_add_eV": {"r²SCAN+rVV10": -0.08}}, {"quantity": "largest rise", "definition": "Each method's own largest rise from one state to a later one, between the reactants and the products, among the states that it calculated. In r²SCAN+rVV10 it's from the adsorbed complex to the saddle.", "eV": {"r²SCAN+rVV10": 1.59, "HSE06-D3(BJ)": 1.57, "rev-vdW-DF2": 1.49, "RPBE": 2.33, "ωB97M-V": 1.71}, "agreement": "The slab's 4 methods with dispersion span 0.22 eV, or 14% of r²SCAN+rVV10's value.", "zero_point_term_to_add_eV": {"r²SCAN+rVV10": -0.05}}, {"quantity": "adsorption energy", "definition": "The energy of the adsorbed complex less that of the reactants apart. It's negative where the gas binds, before it reacts. Only places near the reacting sites were searched.", "eV": {"r²SCAN+rVV10": -0.13, "HSE06-D3(BJ)": -0.18, "rev-vdW-DF2": -0.13, "RPBE": 0.08, "ωB97M-V": -0.16}, "agreement": "The slab's 4 methods with dispersion agree on the sign, and span 0.05 eV, or 38% of r²SCAN+rVV10's value. RPBE, without dispersion, has the opposite sign to r²SCAN+rVV10.", "zero_point_term_to_add_eV": {"r²SCAN+rVV10": 0.03}}, {"quantity": "reaction energy", "definition": "The energy of the products apart less that of the reactants apart. It's negative where the step releases energy. The surface after was relaxed from this path's end, and may not be in its lowest form.", "eV": {"r²SCAN+rVV10": 0.23, "HSE06-D3(BJ)": 0.1, "rev-vdW-DF2": 0.21, "RPBE": 0.34, "ωB97M-V": 0.18}, "agreement": "The slab's 4 methods with dispersion agree on the sign, and span 0.13 eV, or 57% of r²SCAN+rVV10's value. RPBE, without dispersion, has the same sign as r²SCAN+rVV10.", "zero_point_term_to_add_eV": {"r²SCAN+rVV10": -0.01}}, {"quantity": "reaction energy before anything leaves", "definition": "The energy of the path's end less that of the reactants apart.", "eV": {"r²SCAN+rVV10": 0.33, "HSE06-D3(BJ)": 0.21, "rev-vdW-DF2": 0.36, "RPBE": 1.23, "ωB97M-V": 0.25}, "agreement": "The slab's 4 methods with dispersion agree on the sign, and span 0.15 eV, or 45% of r²SCAN+rVV10's value. RPBE, without dispersion, has the same sign as r²SCAN+rVV10.", "zero_point_term_to_add_eV": {"r²SCAN+rVV10": 0.06}}, {"quantity": "desorption energy of what leaves", "definition": "The energy of the products apart less that of the path's end. It includes the surface's relaxation afterwards, and no barrier to it was searched for.", "eV": {"r²SCAN+rVV10": -0.1, "HSE06-D3(BJ)": -0.11, "rev-vdW-DF2": -0.15, "RPBE": -0.89, "ωB97M-V": -0.07}, "agreement": "The slab's 4 methods with dispersion agree on the sign, and span 0.08 eV. RPBE, without dispersion, has the same sign as r²SCAN+rVV10.", "zero_point_term_to_add_eV": {"r²SCAN+rVV10": -0.06}}], "notes": ["No rate is given, since the barrier or the vibrations that were calculated don't support one."], "states": {"about": "All of these are r²SCAN+rVV10's, unless a key names another method. An atom's number is its place in the cell, and a bonded neighbour is any atom within about 1.3 times the sum of the covalent radii, which at a saddle can be a mere contact. Energies count from the surface before the step, with any arriving gas far away. An imaginary wavenumber is from DFT's curvature along a direction that the optimiser's model gave, so its size is a lower limit. Stiff vibrations are the harmonic ones above 1300 cm⁻¹, of the atoms around the reacting bonds alone. Bader's charges are left out where their basins were doubtful, and on a slab with covalent bonds between like atoms, where their signs can mislead. Löwdin's are on another scale, and are too positive by the electrons that their orbitals miss, as their mean shows. A slab's gap and edges are those of the whole thin slab at its k-points, surface states and underside included, so they aren't the material's own. Those points omit Γ, so they can overstate even the slab's gap, and serve only to compare states. Where a molecule has no bound empty level, its LUMO is a state of its box. The dipole is the whole cell's, and is positive where its positive end is on top.", "in_order": [{"state": "the surface before the step", "is": "a minimum", "lengths_Å": {"Ge11–Cl159": 2.16}, "bonded_neighbours_Å": {"Ge11": "Cl159 2.16, Si23 2.40, Si27 2.40, Si12 2.46", "Cl159": "Ge11 2.16"}, "loewdin_charges_e": {"Ge11": 0.25, "Cl159": -0.22, "mean of all atoms": 0.04}, "gap_eV": {"r²SCAN+rVV10": 1.84, "HSE06-D3(BJ)": 2.31}, "band_edges_from_the_vacuum_eV": {"r²SCAN+rVV10": {"highest_filled": -6.41, "lowest_empty": -4.57}, "HSE06-D3(BJ)": {"highest_filled": -6.75, "lowest_empty": -4.44}}, "dipole_e_Å": -1.24}, {"state": "the arriving gas", "is": "a molecule of SiH₄", "lengths_Å": {"Si161–H162": 1.48}, "stiff_vibrations_per_cm": [2237, 2242, 2243, 2244], "bonded_neighbours_Å": {"Si161": "H164 1.48, H163 1.48, H162 1.48, H165 1.48", "H162": "Si161 1.48"}, "loewdin_charges_e": {"Si161": 0.56, "H162": -0.08, "mean of all atoms": 0.05}, "homo_lumo_gap_eV": {"r²SCAN+rVV10": 8.81, "HSE06-D3(BJ)": 9.0}}, {"state": "the adsorbed complex", "is": "a minimum off the path, the lowest that was found with the gas whole, which may lie at another site", "energy_eV": -0.13, "lengths_Å": {"Si161–H162": 1.48, "Si161–Cl159": 3.66, "Si161–Cl151": 4.0}, "stiff_vibrations_per_cm": [2228, 2236, 2239, 2252], "bonded_neighbours_Å": {"Cl151": "Si7 2.06", "Cl159": "Ge11 2.17", "Si161": "H164 1.48, H162 1.48, H163 1.48, H165 1.48", "H162": "Si161 1.48"}, "loewdin_charges_e": {"Cl151": -0.19, "Cl159": -0.22, "Si161": 0.54, "H162": -0.08, "mean of all atoms": 0.04}, "gap_eV": {"r²SCAN+rVV10": 1.84, "HSE06-D3(BJ)": 2.31}, "dipole_e_Å": -1.27}, {"state": "the path's start", "is": "a minimum", "energy_eV": 0.87, "lengths_Å": {"Si161–Ge11": 4.04, "H162–Cl159": 3.3, "Si161–H162": 1.49, "Ge11–Cl159": 3.61}, "other_bonds_since_the_reactants": "Ge11–Si39 and Si23–Cl159 formed, and Si23–Si39 parted"}, {"state": "the saddle", "is": "a saddle", "energy_eV": 1.46, "lengths_Å": {"Si161–Ge11": 2.7, "H162–Cl159": 1.9, "Si161–H162": 1.68, "Ge11–Cl159": 3.31}, "angles_deg": {"H162–Si161–Ge11": 41, "Cl159–Ge11–Si161": 65, "Si161–H162–Cl159": 131, "Ge11–Cl159–H162": 26}, "imaginary_wavenumber_per_cm": 452, "stiff_vibrations_per_cm": [1431, 2245, 2271, 2289], "bonded_neighbours_Å": {"Ge11": "H162 1.80, Si23 2.38, Si27 2.39, Si12 2.45, Si161 2.70", "Cl159": "none", "Si161": "H163 1.47, H165 1.47, H164 1.48, H162 1.68, Ge11 2.70", "H162": "Si161 1.68, Ge11 1.80"}, "loewdin_charges_e": {"Ge11": 0.07, "Cl159": -0.45, "Si161": 0.62, "H162": 0.07, "mean of all atoms": 0.04}, "gap_eV": {"r²SCAN+rVV10": 1.82, "HSE06-D3(BJ)": 2.28}, "dipole_e_Å": -0.89}, {"state": "the path's end", "is": "a minimum", "energy_eV": 0.33, "lengths_Å": {"Si161–Ge11": 2.39, "H162–Cl159": 1.31, "Si161–H162": 3.52, "Ge11–Cl159": 3.62}, "stiff_vibrations_per_cm": [2224, 2242, 2251, 2542], "bonded_neighbours_Å": {"Ge11": "Si161 2.39, Si27 2.41, Si23 2.41, Si12 2.45", "Cl159": "H162 1.31", "Si161": "H163 1.48, H165 1.48, H164 1.48, Ge11 2.39", "H162": "Cl159 1.31"}, "loewdin_charges_e": {"Ge11": -0.1, "Cl159": -0.18, "Si161": 0.47, "H162": 0.22, "mean of all atoms": 0.04}, "gap_eV": {"r²SCAN+rVV10": 1.85, "HSE06-D3(BJ)": 2.31}, "dipole_e_Å": -1.01}, {"state": "the surface after the step", "is": "a minimum", "lengths_Å": {"Si161–Ge11": 2.39}, "stiff_vibrations_per_cm": [2234, 2254, 2262], "bonded_neighbours_Å": {"Ge11": "Si161 2.39, Si27 2.41, Si23 2.41, Si12 2.46", "Si161": "H165 1.48, H163 1.48, H164 1.48, Ge11 2.39"}, "loewdin_charges_e": {"Ge11": -0.11, "Si161": 0.47, "mean of all atoms": 0.04}, "gap_eV": {"r²SCAN+rVV10": 1.85, "HSE06-D3(BJ)": 2.31}, "band_edges_from_the_vacuum_eV": {"r²SCAN+rVV10": {"highest_filled": -6.26, "lowest_empty": -4.42}, "HSE06-D3(BJ)": {"highest_filled": -6.59, "lowest_empty": -4.28}}, "dipole_e_Å": -1.03}, {"state": "the leaving gas", "is": "a molecule of HCl", "lengths_Å": {"H162–Cl159": 1.28}, "stiff_vibrations_per_cm": [2972], "bonded_neighbours_Å": {"Cl159": "H162 1.28", "H162": "Cl159 1.28"}, "loewdin_charges_e": {"Cl159": -0.19, "H162": 0.28, "mean of all atoms": 0.05}, "homo_lumo_gap_eV": {"r²SCAN+rVV10": 7.77, "HSE06-D3(BJ)": 8.29}}]}, "structures": {"about": "Positions in Å of the reacting groups and the atoms that hold them, with the vacuum along +z. The slab is periodic in its plane, so two bonded atoms may be printed a cell apart. The minima and saddles are r²SCAN+rVV10's.", "the path's start": "Ge11 8.62 7.33 14.32; Si12 10.93 7.61 14.93; Si23 7.15 5.57 14.55; Si27 7.81 9.50 13.63; Si39 9.63 5.97 12.38; Cl159 5.93 5.85 16.21; Si161 7.97 8.04 18.24; H162 8.16 8.22 16.78; H163 8.30 6.64 18.59; H164 8.87 8.97 18.96; H165 6.56 8.34 18.57", "the saddle": "Ge11 8.50 7.70 14.89; Si12 10.95 7.68 14.96; Si23 7.74 5.71 13.83; Si27 7.76 9.67 13.75; Si39 9.58 5.74 12.30; Cl159 5.84 6.07 15.99; Si161 8.02 7.93 17.54; H162 7.33 7.23 16.18; H163 8.44 6.69 18.22; H164 9.08 8.95 17.51; H165 6.73 8.49 17.99", "the path's end": "Ge11 8.44 7.72 15.13; Si12 10.88 7.69 14.95; Si23 7.80 5.77 13.88; Si27 7.80 9.61 13.78; Si39 9.58 5.76 12.32; Cl159 5.88 5.74 16.75; Si161 8.13 8.02 17.48; H162 4.94 6.63 16.94; H163 8.47 6.75 18.17; H164 9.10 9.07 17.86; H165 6.76 8.47 17.80"}, "notes_on_the_results": {"doubts": ["The path's start lies 1.00 eV above the adsorbed complex. No path up to it was converged, so a higher saddle may lie there. Or a much easier way may start from that complex.", "At the path's start Ge11–Cl159 parted already. No saddle was located for that, and one may lie higher.", "The products apart lie below the path's end, so the surface or the molecule has rearranged, and the desorption energy is no plain binding energy.", "By the path's start, Si23–Si39 parted too. The equation doesn't show that, and the energies include it."]}, "run_times": ["relaxations with the learned potential PET-MAD and D3(BJ) (160 atoms): 21 s on 8 vCPUs (Intel Xeon).", "search for the step's paths with the learned potential PET-MAD and D3(BJ) (165 atoms): 5,021 s on 16 vCPUs (AMD EPYC).", "r²SCAN+rVV10 relaxation in our DFT code, with the learned potential PET-MAD choosing the steps, 3 runs (160 to 165 atoms): 72 to 113 s each on 16 vCPUs (AMD EPYC).", "r²SCAN+rVV10 single point in our DFT code, with a search for lower electronic states, 6 runs (160 to 165 atoms): 97 to 207 s each on 16 vCPUs (AMD EPYC).", "r²SCAN+rVV10 relaxation of a molecule in our DFT code, with the learned potential PET-MAD choosing the steps, 2 runs (2 to 5 atoms): 19 to 23 s each on 8 vCPUs (AMD EPYC).", "r²SCAN+rVV10 single point of a molecule in our DFT code, with a search for lower electronic states, 2 runs (2 to 5 atoms): 20 to 30 s each on 8 vCPUs (AMD EPYC).", "r²SCAN+rVV10 search for saddles and their ends in our DFT code, with the learned potential PET-MAD choosing the steps (165 atoms): 2,404 s on 16 vCPUs (AMD EPYC).", "rev-vdW-DF2 single point of a molecule in our DFT code, with a search for lower electronic states, 2 runs (2 to 5 atoms): 10 to 22 s each on 8 vCPUs (AMD EPYC).", "RPBE single point of a molecule in our DFT code, with a search for lower electronic states, 2 runs (2 to 5 atoms): 6 to 13 s each on 8 vCPUs (AMD EPYC).", "HSE06-D3(BJ) single point of a molecule in our DFT code, with a search for lower electronic states, 2 runs (2 to 5 atoms): 15 to 22 s each on 8 vCPUs (AMD EPYC).", "ωB97M-V single point of a molecule in our DFT code, with a search for lower electronic states, 2 runs (2 to 5 atoms): 37 to 57 s each on 8 vCPUs (AMD EPYC).", "rev-vdW-DF2 single point in our DFT code, with a search for lower electronic states (160 atoms): 65 s on 16 vCPUs (AMD EPYC).", "RPBE single point in our DFT code, with a search for lower electronic states (160 atoms): 53 s on 16 vCPUs (AMD EPYC).", "HSE06-D3(BJ) single point in our DFT code, with a search for lower electronic states (160 atoms): 21 s on one H200.", "ωB97M-V single point in our DFT code, with a search for lower electronic states (160 atoms): 74 s on one H200.", "rev-vdW-DF2 single points on 4 structures in our DFT code, with a search for lower electronic states (165 atoms): 514 s on 16 vCPUs (AMD EPYC).", "RPBE single points on 4 structures in our DFT code, with a search for lower electronic states (165 atoms): 361 s on 16 vCPUs (AMD EPYC).", "HSE06-D3(BJ) single points on 4 structures in our DFT code, with a search for lower electronic states (165 atoms): 89 s on one H200.", "ωB97M-V single points on 4 structures in our DFT code, with a search for lower electronic states (165 atoms): 329 s on one H200.", "r²SCAN+rVV10 force constants by finite differences in our DFT code, 5 runs (160 to 165 atoms): 378 to 2,774 s each on 16 vCPUs (AMD EPYC, Intel Xeon).", "r²SCAN+rVV10 force constants by finite differences in our DFT code, 2 runs (2 to 5 atoms): 47 to 48 s each on 8 vCPUs (AMD EPYC)."]}